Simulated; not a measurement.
{"formula": "BaMg2OsH8", "space_group": "P4_2/mmc", "property": "surface energy and band edges", "of": {"face": "(1 0 1)", "termination": "half a plane of H, with H at 0.40 Å beneath it as cut"}, "method": {"name": "r²SCAN on a slab, with HSE06 for the band edges that are marked so", "program": "dft", "known_error": "In our tests on ten faces, ionisation energies were on average 0.4 eV off in HSE06 and 0.8 in r²SCAN, and up to 1.1 and 1.7 too low (MgO), and seven faces' affinities 0.3 and 0.4 eV off on average, and up to 0.9 and 1.2; the surface energy is untested."}, "notes": ["The band edges are the crystal's own, and leave out the face's states in the gap.", "The cut leaves half of one plane on each side, and a face that ends in a whole plane can have very different values.", "The cut breaks 13.6 Mg–H (1.95 to 2.12 Å) and 6.8 Ba–H (2.68 to 2.78 Å) bonds per nm², besides 6.8 Ba–H (3.22 Å) and 3.4 Mg–H (2.53 Å) contacts, for the two new faces together.", "The slab is bare and stoichiometric. A learned potential (PET-OMat) chose its cut and starting positions, from which r²SCAN relaxed it, with its middle held. A reconstruction may have been missed.", "The values leave out spin–orbit coupling.", "The remaining notes are on the crystal's structure and ground state.", "The gap in r²SCAN is typically 20 to 30% too narrow, by our tests."], "caution": "Some of these results are doubtful; see the notes after them.", "values": {"surface_energy_J_per_m2": 0.9, "ionisation_energy_eV": 5.28, "electron_affinity_eV": 2.76, "ionisation_energy_hse06_eV": 5.79, "electron_affinity_hse06_eV": 2.48, "gap_at_face_eV": 1.99, "filled_surface_states_above_valence_top_eV": 0.53, "tensile_surface_stress_averaged_over_directions_N_per_m": 0.3, "outer_atoms_move_out_from_slab_middle_A": {"H": {"least": -0.19, "greatest": 0.01}}}, "structure": {"cell": {"a": 4.964, "c": 10.809}, "sites": [["Ba", "2c", 0, 0.5, 0], ["Mg", "4i", 0, 0.5, 0.3604], ["Os", "2e", 0, 0, 0.25], ["H", "4g", 0, 0, 0.0936], ["H", "4k", 0.2498, 0.5, 0.5], ["H", "8n", 0.2436, 0.2436, 0.25]], "relaxed_in": "r²SCAN", "starting_structure": "a measured one from the Crystallography Open Database", "slab": {"atoms": 120, "thickness_A": 22.6, "surface_cell": {"a": 4.96, "b": 11.89, "gamma": 90.0}}}, "ground_state": {"method": "r²SCAN", "program": "dft", "energy_above_hull_meV_per_atom": 0, "magnetic_order": "none"}, "notes_on_the_results": {"notes": ["Another cut of this face, which the learned potential puts about as low or lower, wasn't calculated to the end or failed a check."]}, "run_times": {"this_property": ["The learned potential PET-OMat, first guess at the structure, which DFT may not use (24 atoms): 10 s on 4 vCPUs (AMD EPYC).", "The learned potential PET-OMat, screening and relaxations of candidate slabs, 3 runs (at most 128 atoms): from 1.8 min (1 face) to 8.4 min (12 faces) on 16 vCPUs, summing to 13 min.", "r²SCAN relaxation in a fixed cell, 6 runs (8 k-points, cell with vacuum): from 19 s (48 atoms, 6 steps) to 95 s (120 atoms, 8 steps) on 16 vCPUs (AMD EPYC), summing to 4.7 min.", "r²SCAN single point, 16 runs: from 8 s (48 atoms, 45 k-points) to 3.2 min (120 atoms, 44 k-points, cell with vacuum) on 16 vCPUs, summing to 14 min.", "r²SCAN single point, 3 runs: from 14 s (24 atoms, 70 k-points) to 46 s (48 atoms, 6 k-points, cell with vacuum) on 4 vCPUs, summing to 98 s.", "r²SCAN single point with band energies, 3 runs (cell with vacuum): from 41 s (96 atoms, 15 k-points, bands at 18 k-points) to 2.4 min (120 atoms, 10 k-points, bands at 18 k-points) on 16 vCPUs (AMD EPYC), summing to 4.4 min.", "r²SCAN single point with band energies, 2 runs (24 atoms, bands at 1 k-point): 9 s (36 k-points) and 26 s (75 k-points) on 4 vCPUs.", "HSE06 single point with band energies (24 atoms, 75 k-points, bands at 5 k-points): 24 s on 16 vCPUs (AMD EPYC).", "HSE06 single point, 3 runs (cell with vacuum): from 35 s (48 atoms, 6 k-points) to 89 s (72 atoms, 6 k-points) on 16 vCPUs (AMD EPYC), summing to 3.3 min.", "Together these used 11 vCPU-hours.", "These runs were for 5 cuts of its faces together."]}}